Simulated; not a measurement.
{"formula": "Mg2Pb", "space_group": "Fm-3m", "property": "dielectric response", "method": {"name": "r²SCAN perturbation theory, at 0 K", "program": "dft", "known_error": "In our tests against measurements, in r²SCAN, electronic permittivities of main-group and closed-shell compounds were typically 4% too high (65 crystals), and static ones from 20 to 40 were 16% off (20, mostly measured at room temperature)."}, "notes": ["The indices and the reflectance, at normal incidence, hold well below the gap and above the vibrations, and the polarisability is by Clausius and Mossotti's relation.", "The listed frequencies are harmonic, at Γ and transverse, with each degenerate set given once. Stability away from Γ wasn't calculated.", "The remaining notes are on the crystal's structure and ground state.", "Without spin–orbit coupling, the gap in r²SCAN of a compound of Pb, Bi or Po can be far wider than the real one, as it is in PbTe and Bi₂Te₃.", "With spin–orbit coupling a gap in r²SCAN is usually too narrow, so it needn't be nearer the real one than the gap without."], "caution": "Some of these results are doubtful; see the notes after them.", "values": {"static_permittivity": 25.6, "electronic_permittivity": 18.8, "ionic_permittivity": 6.77, "refractive_index": 4.34, "principal_refractive_indices": [4.34, 4.34, 4.34], "birefringence": 0.0, "reflectance_below_the_gap": 0.391, "electronic_polarisability_Å3_per_formula_unit": 16.3, "static_permittivity_tensor": [[25.6, 0, 0], [0, 25.6, 0], [0, 0, 25.6]], "electronic_permittivity_tensor": [[18.8, 0, 0], [0, 18.8, 0], [0, 0, 18.8]], "born_charges_e": [{"site": "Mg", "mean": 1.83}, {"site": "Pb", "mean": -3.66}], "infrared_active_frequencies_cm-1": [176], "permittivity_that_each_adds": [6.77], "other_optical_frequencies_cm-1": [217], "highest_polar_longitudinal_frequency_cm-1": 205}, "structure": {"cell": {"a": 6.83}, "sites": [["Mg", "8c", 0.25, 0.25, 0.25], ["Pb", "4a", 0, 0, 0]], "relaxed_in": "r²SCAN", "starting_structure": "a measured one from the Crystallography Open Database"}, "ground_state": {"method": "r²SCAN", "program": "dft", "energy_above_hull_meV_per_atom": 0, "magnetic_order": "none"}, "notes_on_the_results": {"notes": ["The k-mesh may be coarse for the vibrations. It wasn't refined further, since a small error in their forces would change the static permittivity by under 4%.", "The least direct gap is only 0.66 eV in r²SCAN, whose gaps are usually too narrow, and spin–orbit coupling is left out, so the electronic permittivity and the figures that follow from it may be far off.", "The ions' part of the static permittivity comes from the vibration at 176 cm⁻¹, whose kinetic energy is 81% Mg and 19% Pb.", "The lowest optical vibration's kinetic energy is 81% Mg and 19% Pb, and the highest one's 100% Mg.", "Spin–orbit coupling closes the gap in r²SCAN, so these values, which leave it out, may be far off.", "The structure's symmetry forbids piezoelectricity.", "The remaining notes are on the crystal's structure and ground state.", "Spin–orbit coupling takes the ground state's density of states at the Fermi level from 0.00 to 0.05 per eV per atom."]}, "run_times": {"this_property": ["r²SCAN DFPT Γ-point phonons, permittivity and Born charges with their ground state (3 atoms, 8×8×8 k-mesh, further k-points of its own for the field's response): 19 s on 4 vCPUs (AMD EPYC)."]}}